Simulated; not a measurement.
{"property": "adsorption energy", "adsorbate": "HF", "adsorbate_name": "hydrogen fluoride", "adsorbate_formula": "HF", "surface": "bare monoclinic ZrO₂(-111)", "series": ["Adsorption of the hydrides of C, N, O and F on bare monoclinic ZrO₂(-111), changing the element", "Adsorption of the hydrogen halides on bare monoclinic ZrO₂(-111), changing the halogen", "Adsorption of fluorinating gases on bare monoclinic ZrO₂(-111), changing the gas", "Adsorption of HF on bare oxides, changing the oxide", "Adsorption of HF on monoclinic ZrO₂(-111), changing how the surface is ended"], "definition": "The energy of the slab with one adsorbate, less those of the relaxed clean slab and the free adsorbate, so that a negative one means binding. It has no zero-point, thermal or spin–orbit term.", "method": "Plane-wave PAW DFT, with a dipole correction and Gaussian smearing of 0.01 eV, extrapolated to none. r²SCAN+rVV10 relaxed the slabs at a cutoff of 570 eV with the Γ point. rev-vdW-DF2, RPBE-D3, HSE06-D3 and ωB97M-V are self-consistent single points on those structures, at 510 eV (570 for ωB97M-V). D3 is the dftd3 library's, with zero damping for RPBE and Becke–Johnson damping for HSE06. The free adsorbate is in a box, at Γ. The DFT code's cutoffs are the middle of a smooth edge, and its single points have its search for lower electronic states. The slab's runs have no spin, and that with the adsorbate was tested for a magnetic state.", "slab": "The slab was cut from the bulk crystal, with 3 trilayers, of which the lowest is held. Its back is bare and relaxed. Its cell has 72 O and 36 Zr, and one adsorbate on one side, which is 0.75 per nm².", "search": "The learned potential PET-MAD with D3 and another learned potential proposed poses from 208 starts and 32 further moves. DFT took a few steps in 17 trials, and went on to relax 8. The search was for the whole molecule, and didn't look for its reactions, whose products may lie much lower. Starts were put in contact, so a barrier may lie between the gas and a structure here.", "known_errors": "Against 25 measured energies of small molecules on bare MgO, TiO₂ and ZnO, r²SCAN+rVV10 passed our check. It missed them by 0.12 eV on average (20% of their mean), always binding too strongly, and changes between like cases by 0.08 eV (23%). The other methods' errors in the energies were 9% in rev-vdW-DF2, 17% in RPBE-D3, 24% in HSE06-D3 and 19% in ωB97M-V. None of those adsorbates had F, so this case counts as unchecked. In 76 adsorptions of molecules on silicon and, less often, its oxide and nitride, mostly weak ones, the mean differences from our values corrected to CCSD(T) were 8% (0.05 eV) for r²SCAN+rVV10, 10% for rev-vdW-DF2, 12% for ωB97M-V, 15% for RPBE-D3 and 17% for HSE06-D3. In 70 random cases, two searches that were at least as thorough as this one differed by over 0.05 eV in five (by up to 1.2 eV, or about 50%), and in a sixth only one of them found a minimum with the molecule whole. So a lower structure is missed in a few per cent or more. In 25 cases, 1.3 to 2 times the area moved the energy by 0.02 eV on average (1%), and 0.19 at most. In 27 cases on nine crystalline faces, a slab half as thick again moved it by 0.01 eV on average (1%) and 0.08 at most, but on rutile TiO₂(110) the thickness moved it by up to 0.3 eV (12%).", "adsorption_energy_eV": {"r²SCAN+rVV10": -0.43, "rev-vdW-DF2": -0.31, "RPBE-D3": -0.19, "HSE06-D3": -0.33, "ωB97M-V": -0.33}, "agreement": "The 5 functionals agree on the sign. They span 0.24 eV, or 56% of r²SCAN+rVV10's value.", "lower_product_from_another_start": {"about": "So in r²SCAN+rVV10 the whole adsorbate is at best metastable. The barrier to this wasn't calculated and may be high, and other products may lie lower.", "binding": "It is split into F (bonded to the surface's Zr) and H (bonded to the surface's O). Within the adsorbate 1 F–H bond opened.", "energy_from_the_same_zero_eV": {"r²SCAN+rVV10": -2.1, "rev-vdW-DF2": -1.84, "RPBE-D3": -1.61, "HSE06-D3": -1.93, "ωB97M-V": -2.14}}, "in_r²SCAN+rVV10": {"geometry": {"about": "A bond here is a distance within 0.4 Å of the sum of two covalent radii, or 0.3 Å with H.", "binding": "Its F is bonded to 1 Zr of the surface. It donates 1 hydrogen bond.", "bonds_to_the_surface": {"adsorbate F to surface Zr (which had bonds to 6 O)": {"ang": [2.45], "bond_index_ICOBI": [0.17]}}, "hydrogen_bonds_ang": [{"adsorbate F–H···O": 1.52}], "height_of_its_lowest_F_over_the_outermost_O_ang": 1.44, "its_most_changed_bonds_free_and_adsorbed_ang": {"F–H": [[0.921, 0.99]]}, "largest_move_in_the_slab_but_for_H_ang": {"O": 0.35}, "shortest_distance_to_its_periodic_images_ang": 11.39}, "parts_of_the_energy_eV": {"straining_the_slab": 0.25, "straining_the_adsorbate": 0.12, "joining_the_two_in_those_shapes": -0.8}, "rVV10's_term_within_the_whole_eV": -0.1, "bader_charges_e": {"net_on_the_adsorbate's_atoms": -0.05, "at_its_closest_bonds_before_and_after": {"adsorbate F": [-0.72, -0.77], "surface Zr (which had bonds to 6 O)": [2.65, 2.66]}}, "dipole_of_the_free_adsorbate_debye": 1.79, "shift_of_the_vacuum_level_on_adsorption_eV": 0.25, "vibrations": {"about": "Harmonic and unscaled. The slab is fixed but for atoms bonded to the adsorbate (unless 6.5 or more times as heavy as their partner), so some modes are partly the slab's. The zero-point change is with all of it fixed. The adsorbed list has only modes with over 12% of their kinetic energy on the adsorbate. Modes against the surface are rough, and those under 100 cm⁻¹ aren't listed.", "free_per_cm": [4092], "adsorbed_per_cm": [2722, 1110, 855, 231, 179, 165, 132], "change_of_zero_point_energy_on_adsorption_eV": 0.07}, "structure": {"about": "In Å, from the slab's nearest atom, with z along the outward normal.", "cell_ang": [[11.97, 0.0, 0.0], [-4.981, 11.115, 0.0], [0.0, 0.0, 26.0]], "adsorbate": ["F -1.04 -0.87 2.02", "H -0.43 -0.38 1.41"], "nearest_atoms_of_the_slab": ["O 0.00 0.00 0.00", "Zr -1.40 -1.83 -0.21", "O -2.51 0.15 0.04", "O 0.18 -2.73 0.58", "Zr -1.33 1.73 -0.55", "Zr 1.85 0.45 -0.81", "O 0.69 2.28 -0.68", "O -2.59 -3.64 0.08", "O -0.44 -2.42 -1.88", "O 2.28 -1.55 -1.34"]}}, "orbital_levels_from_the_vacuum_eV": {"about": "A thin slab's edges differ from a thick crystal's, and may be those of either face. An empty level within 1.2 eV of the vacuum is left out.", "r²SCAN+rVV10": {"clean_slab_over_the_whole_zone": {"highest_filled": -6.85, "lowest_empty": -2.74}, "free_adsorbate": {"highest_filled": -10.07}, "with_the_adsorbate_on_the_mesh": {"highest_filled": -7.13, "lowest_empty": -2.97, "shares_of_those_on_the_adsorbate": [0.0, 0.0]}}, "HSE06": {"clean_slab_over_the_whole_zone": {"highest_filled": -7.54, "lowest_empty": -2.34}, "free_adsorbate": {"highest_filled": -11.42}, "with_the_adsorbate_on_the_mesh": {"highest_filled": -7.82, "lowest_empty": -2.58, "shares_of_those_on_the_adsorbate": [0.0, 0.0]}}}, "runs_below": "They are those on the slab with its adsorbate, and any that ran out of memory. The references' had like inputs, and are left out with their warnings. The first steps were stopped after six on purpose, which the DFT code can call a failure.", "run_times": ["relaxations with a learned potential, and not DFT, 2 runs (110 atoms): 1 to 25 s each on one shared H100.", "anneals by molecular dynamics, and relaxations with a learned potential, and not DFT (110 atoms): 22 s on one shared H100.", "search for poses with the learned potential PET-MAD-S 1.6.0 and D3 (110 atoms): 704 s on 16 vCPUs (AMD EPYC).", "r²SCAN+rVV10 first steps from several poses in the DFT code, 5 runs (110 atoms): 94 to 213 s each on 8 vCPUs (AMD EPYC).", "r²SCAN+rVV10 relaxation, 6 runs (110 atoms): 46 to 189 s each on 8 vCPUs (AMD EPYC).", "r²SCAN+rVV10 forces at displaced structures, for vibrations, in the DFT code (110 atoms): 332 s on 8 vCPUs (AMD EPYC).", "r²SCAN+rVV10 single point, 2 runs (110 atoms): 120 to 222 s each on 8 vCPUs (AMD EPYC).", "rev-vdW-DF2 and RPBE single points, 2 runs (110 atoms): 33 s each on 8 vCPUs (AMD EPYC).", "HSE06 single point, 2 runs (110 atoms): 18 to 22 s each on one H200.", "ωB97M-V single point, 2 runs (110 atoms): 27 to 32 s each on one H200."]}